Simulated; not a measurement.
{"formula": "MgCO3·3H2O", "space_group": "P2_1/c", "property": "relaxed structure and formation energy", "method": {"name": "r²SCAN+rVV10", "program": "dft", "known_error": "On molecular and organic crystals with hydrogen in our tests, none with a Hubbard U, it put 14 formation energies 0.1 eV per atom below their measured enthalpies, and made volumes 5% too small, on average. Its competing phases and elements may have used any of our builds. Put on one zero, their energies agreed within 0.13 meV per atom in nine of ten, but about one magnetic run in fifty ended in another state."}, "notes": ["The hull is built from a list of measured and predicted phases of these elements, in the same method. Most of those were relaxed by a learned potential and then loosely by DFT, which in a few left the potential's cell as it was.", "The formation energy leaves out zero-point energy, which matters with so much hydrogen.", "A label such as H1 counts that element's sites, in the structure's order.", "The formation energy is relative to hcp Mg, H₂ molecules, graphite and O₂ molecules.", "Our list of phases has no other structure of this formula, so none was compared.", "The gap in r²SCAN+rVV10 is typically 20 to 30% too narrow, by our tests."], "values": {"formation_energy_eV_per_atom": -1.482, "energy_above_hull_meV_per_atom": 12, "cohesive_energy_eV_per_atom": 4.38, "band_gap_eV": 5.7, "gap_is_direct": false, "least_direct_gap_eV": 5.71, "density_g_per_cm3": 1.92, "volume_Å3_per_atom": 8.53, "magnetic_order": "none", "dimensions_of_bonding": 1, "is_polar": false, "nearest_neighbours_Å": {"H–O": 0.97, "C–O": 1.27, "Mg–O": 2.01}, "neighbours": {"Mg": "6 O at 2.01 to 2.13 Å [MgO₆ octahedron, angles 62 to 104°]", "H1, H4 and H5": "1 O at 0.98 to 0.99 Å, facing 1 O at 1.68 to 1.73 Å (O–H···O 169 to 175°)", "H2, H3 and H6": "1 O at 0.97 to 0.98 Å, facing 1 O at 1.76 to 1.97 Å (O–H···O 145 to 169°)", "C": "3 O (1 at 1.27 and 2 at 1.29 Å)", "O1": "1 C at 1.29 Å and 2 Mg at 2.01 and 2.12 Å", "O2 and O5": "2 H at 0.98 to 0.99 Å (103 to 107° apart) and 1 Mg at 2.05 to 2.08 Å", "O3 and O4": "1 C at 1.27 to 1.29 Å and 1 Mg at 2.03 to 2.13 Å", "O6": "2 H at 0.97 and 0.99 Å (107° apart)"}, "shortest_distances_of_other_pairs_Å": {"Mg–Mg": 3.61}, "lowest_mixture_of_other_formulas": [{"formula": "H2O", "space_group": "R-3", "share_of_atoms": 0.643, "formation_energy_eV_per_atom": -1.067, "structure_is_from": "the Materials Project"}, {"formula": "MgCO3", "space_group": "R-3c", "share_of_atoms": 0.357, "formation_energy_eV_per_atom": -2.26, "structure_is_from": "the Materials Project"}], "energy_above_that_mixture_meV_per_atom": 12}, "measured": ["Measured at an unlisted temperature: a = 7.701 Å, b = 5.365 Å, c = 14.318 Å and β = 122.13° (Giester et al., Mineralogy and Petrology, 2000; COD 9012401). The relaxed volume is 4.6% smaller. In the measured cell, the relaxed fractional coordinates put every atom but H within 0.17 Å of its measured place, and every H within 0.40 Å. A measured place of H is often rough, above all where it was found with X-rays, which hardly see H and put it too near the atom that it is bonded to.", "The measured pressure of the first change of structure is 2.4 GPa, to a phase of the same symmetry with tilted carbonates, at room temperature, by x-ray diffraction, on single crystals and powder (Santamaría-Pérez et al., Crystal Growth & Design, 2024).", "Measured: density 1.85 g/cm³ (nesquehonite, printed as specific gravity).", "Measured: density 1.852 g/cm³ (nesquehonite, given as specific gravity).", "Measured: density 1.85 g/cm³.", "Measured: formation enthalpy -1977.3 kJ/mol for MgCO3(H2O)3, or -1.4638 eV/atom (nesquehonite, 298 K).", "Measured: formation enthalpy -1977.3 kJ/mol for MgCO3(H2O)3 (nesquehonite, 298 K).", "Measured: volume 8.95 Å³/atom (diffraction)."], "structure": {"cell": {"a": 7.557, "b": 5.342, "c": 13.88, "beta": 121.47}, "sites": [["Mg", "4e", 0.1099, 0.0785, 0.352], ["H", "4e", 0.1791, 0.6309, 0.0818], ["H", "4e", 0.2838, 0.5804, 0.2122], ["H", "4e", 0.3838, 0.1657, 0.2024], ["H", "4e", 0.3663, 0.1188, 0.085], ["H", "4e", 0.4225, 0.5796, 0.8333], ["H", "4e", 0.4913, 0.1693, 0.3992], ["C", "4e", 0.1794, 0.6278, 0.4125], ["O", "4e", 0.0734, 0.6944, 0.3082], ["O", "4e", 0.153, 0.5689, 0.1398], ["O", "4e", 0.2128, 0.1002, 0.9436], ["O", "4e", 0.2528, 0.6907, 0.9849], ["O", "4e", 0.3685, 0.0877, 0.3363], ["O", "4e", 0.4651, 0.148, 0.1667]], "relaxed_in": "r²SCAN+rVV10", "before_relaxation": {"source": "a measured one from the Crystallography Open Database", "space_group": "P2_1/c", "cell": {"a": 7.701, "b": 5.365, "c": 14.318, "beta": 122.13}, "sites": [["Mg", "4e", 0.102, 0.089, 0.3503], ["H", "4e", 0.173, 0.655, 0.093], ["H", "4e", 0.281, 0.614, 0.206], ["H", "4e", 0.348, 0.187, 0.171], ["H", "4e", 0.369, 0.122, 0.096], ["H", "4e", 0.417, 0.533, 0.842], ["H", "4e", 0.482, 0.153, 0.4], ["C", "4e", 0.1646, 0.638, 0.4086], ["O", "4e", 0.0629, 0.7067, 0.3069], ["O", "4e", 0.164, 0.5948, 0.1474], ["O", "4e", 0.1977, 0.089, 0.938], ["O", "4e", 0.2313, 0.6836, 0.98], ["O", "4e", 0.3711, 0.0924, 0.3481], ["O", "4e", 0.4419, 0.1502, 0.1616]]}}, "notes_on_the_results": {"notes": ["DFT reaches this structure both by itself and after a learned potential has taken the relaxation's first steps. No distortion of lower symmetry was looked for, except any that an order of spins or orbitals brings, so the crystal may be unstable against one.", "Through its 6 O, Mg shares an edge with 1 C, and corners with 2 Mg (Mg–O–Mg 122°) and 2 C. Through its 3 O, C shares an edge with 1 Mg, and corners with 2 Mg.", "The strongest bonds, judged by their lengths, form chains and separate H₂O groups, and the shortest contact between those is H–O at 1.68 Å. Between atoms other than H it is O–O at 2.67 Å.", "The relaxed crystal is itself among the listed phases, one from the Materials Project, and the Materials Project or the COD lists a sample in its space group.", "No moments survive from a start with parallel spins.", "The band gap is indirect, from the zone-boundary point k = (0.5, 0, 0) to Γ. The least direct gap lies at Γ. Here k is in the reciprocal axes of the conventional cell."]}, "run_times": {"relaxation_and_ground_state": ["The learned potential PET-MAD, first guess at the structure, which DFT may not use (56 atoms): 18 s on 4 vCPUs (Intel Xeon).", "r²SCAN+rVV10 single point, 2 runs (56 atoms, 24 k-points, spin-polarised): 10 to 14 s each on 16 vCPUs (AMD EPYC).", "r²SCAN+rVV10 relaxation, 3 runs (56 atoms): from 18 s (12 k-points, 9 steps) to 25 s (24 k-points, 9 steps) on 16 vCPUs (AMD EPYC), summing to 67 s.", "r²SCAN+rVV10 single point with band energies, 2 runs (56 atoms, 24 k-points): 11 s (bands at 20 k-points) and 18 s (bands at 73 k-points) on 16 vCPUs (AMD EPYC).", "Together these used 33 vCPU-minutes."]}}